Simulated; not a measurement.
{"formula": "BaMnGa3", "space_group": "Pm-3m", "property": "magnetic ground state among collinear orders", "method": {"name": "r²SCAN", "program": "dft", "known_error": "On metals of V to Ni other than oxides and halides in our tests, it told rightly whether a magnet has a net moment or is an antiferromagnet in 82 of 96, made strong magnets' net moments 14% too large on average, and gave moments to 13 of 22 that have no magnetic order. Its competing phases and elements may have used any of our builds. Put on one zero, their energies agreed within 0.13 meV per atom in nine of ten, but about one magnetic run in fifty ended in another state."}, "notes": ["The moments are spins alone, and a site's is that within a sphere whose radius is about 0.4 of its atom's shortest bond.", "Plain r²SCAN's moments in the antiferromagnetic metals that we tested were about right where the measured ones are large, but 1 to 2 μB too high where those are about 2 μB or less. Plain r²SCAN also gives moments, small or large, to many metals that have no magnetic order."], "caution": "Some of these results are doubtful; see the notes after them.", "structure": {"cell": {"a": 4.821}, "sites": [["Ba", "1a", 0, 0, 0], ["Mn", "1b", 0.5, 0.5, 0.5], ["Ga", "3c", 0, 0.5, 0.5]], "relaxed_in": "r²SCAN", "starting_structure": "a calculated one from the Alexandria database"}, "values": {"magnetic_order": "antiferromagnetic", "kind_of_order_is_decided_in_this_method": true, "net_moment_μB_per_formula_unit": 0.0, "site_moments_μB": {"Mn": [2.5, -2.5]}, "list_of_orders": [{"order": "the ground state's order (spins opposed in all of the Mn–Mn pairs at 4.79 Å)", "energy_meV_per_magnetic_atom": -263}, {"order": "spins opposed in 2/3 of the Mn–Mn pairs at 4.79 Å", "energy_meV_per_magnetic_atom": -142}, {"order": "spins opposed in 1/3 of the Mn–Mn pairs at 4.79 Å (2.0 μB on Mn)", "energy_meV_per_magnetic_atom": -14.8}, {"order": "parallel spins", "energy_meV_per_magnetic_atom": 0}]}, "ground_state": {"method": "r²SCAN", "program": "dft", "energy_above_hull_meV_per_atom": 81}, "notes_on_the_results": {"notes": ["By their coarse meshes of k-points, the list's energies can be several meV off.", "Spins are opposed in all of the Mn–Mn pairs at 4.82 Å. The spins form alternating (111) layers, 2.8 Å apart.", "This is the lowest state found from nine collinear starts. The list's distances and energies, per Mn, are from rougher runs with fewer k-points, on the structure relaxed from parallel spins. With the two compared states relaxed and with the full k-points, this state lies 286 meV per Mn below parallel spins. The list leaves out the state without moments, which lies at +138."]}}